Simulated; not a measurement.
{"formula": "CuCoP2O7", "space_group": "P1", "property": "band gap and magnetic moments under pressure", "method": {"name": "r²SCAN+U (U = 2.3 eV on Co), from cells of slightly less and more volume with the shape and atoms relaxed, at 0 K", "program": "dft", "known_error": "In our tests of r²SCAN on nine mostly stiff crystals without moments, the gap's dE/d ln V was on average 1.0 eV from the measured one and its dE/dP 7 meV per GPa, though a soft crystal's error per GPa can be many times that, and those tests say nothing of a magnet's slopes."}, "notes": ["The remaining notes are on the crystal's structure and ground state.", "r²SCAN binds monovalent Cu in oxides too weakly against divalent Cu and the metal, by about 0.1 eV for each Cu atom in our test against measurement. So it makes Cu₂O unstable against CuO and Cu, though the real one is stable.", "r²SCAN+U can choose the wrong magnetic order, or give one to a crystal that really has none.", "With a U, an order of the d orbitals can distort a crystal far more than it really does."], "caution": "Some of these results are doubtful; see the notes after them.", "values": {"gap_slope_with_pressure_meV_per_GPa": null, "gap_slope_with_log_volume_eV": null, "least_direct_gap_slope_with_log_volume_eV": null, "log_moment_slope_with_log_volume": null, "hydrostatic_bulk_modulus_GPa": null}, "structure": {"cell": {"a": 4.555, "b": 5.231, "c": 5.411, "alpha": 101.29, "beta": 100.87, "gamma": 101.12}, "sites": [["Cu", "1a", 0, 0, 0], ["Co", "1a", 0.9897, 0.6456, 0.4066], ["P", "1a", 0.4231, 0.5123, 0.895], ["P", "1a", 0.6038, 0.1, 0.4763], ["O", "1a", 0.2399, 0.6717, 0.7521], ["O", "1a", 0.243, 0.3541, 0.0467], ["O", "1a", 0.2905, 0.9322, 0.3093], ["O", "1a", 0.5323, 0.3089, 0.6952], ["O", "1a", 0.7277, 0.6955, 0.0681], ["O", "1a", 0.7874, 0.932, 0.6183], ["O", "1a", 0.7883, 0.2535, 0.3249]], "relaxed_in": "r²SCAN+U (U = 2.3 eV on Co)", "starting_structure": "a calculated one from the Materials Project"}, "ground_state": {"method": "r²SCAN+U", "program": "dft", "energy_above_hull_meV_per_atom": 25, "band_gap_eV": 1.3, "magnetic_order": "antiferromagnetic"}, "notes_on_the_results": {"notes": ["Under pressure the cell's shape doesn't follow smoothly, so the numbers that follow may be far off, and don't count as results. With 2% less and more volume (steps of 0.02 in ln V), and the shape and atoms relaxed, in the same magnetic order, the pressure changes by +1.29 and −1.59 GPa, which is a bulk modulus of 71.8 GPa. Each 1% of volume changes a by 0.47%, b by −0.08% and c by 0.74%, and the angles too. The r²SCAN+U gap changes by −153 meV when squeezed and by +48 meV when stretched. Those make no single slope. The squeezed side alone gives a dE/d ln V of 7.66 eV and the stretched side 2.42, and neither counts as a result. The least direct gap changes by −162 meV when squeezed and by +53 meV when stretched. Those make no single slope. The squeezed side alone gives a dE/d ln V of 8.11 eV and the stretched side 2.66, and neither counts as a result. The integral of the spin density's size, which is 0.35 μB per atom, changes by −0.29% when squeezed and by +0.22% when stretched, so d ln m/d ln V is 0.13.", "The remaining notes are on the crystal's structure and ground state.", "The crystal's relaxation began in space group C2 with 11 atoms in the primitive cell, and didn't keep that symmetry.", "The crystal lies 25 meV per atom above another structure of this formula, one built by analogy with a form of ZnCoP₂O₇, in space group P2_1/c.", "The crystal has moments on Cu, which has no U, and in our tests on such compounds the gap in r²SCAN+U was typically a third of HSE06's."]}, "run_times": {"this_property": ["r²SCAN+U relaxation in a fixed cell, 11 runs (22 atoms, 168 k-points, spin-polarised): from 88 s (4 steps) to 4.1 min (6 steps) on 16 vCPUs (AMD EPYC), summing to 29 min.", "r²SCAN+U single point with band energies, 3 runs (22 atoms, 168 k-points, spin-polarised): from 55 s to 1.9 min (both of those: bands at 97 k-points) on 16 vCPUs (AMD EPYC), summing to 4.3 min.", "Together these used 9.0 vCPU-hours."]}}